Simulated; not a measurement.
{"formula": "Y6Ru2Cu", "space_group": "Immm", "property": "electric field gradients and quadrupole couplings", "method": {"name": "r²SCAN", "program": "dft", "known_error": "In our tests on 74 crystals, 83 quadrupole couplings of various elements lay typically 10% from the measured ones, and within 25% four times in five, though small ones can be far off."}, "notes": ["The gradients are for atoms at rest. Vzz is the tensor's principal value of largest size. A coupling is the size of eQVzz/h, for the isotope's tabulated quadrupole moment Q (Stone, IAEA, INDC(NDS)-0833, 2021). A site's number counts its element's sites in the structure's order."], "caution": "Some of these results are doubtful; see the notes after them.", "values": {"sites": {"Y1": {"Vzz_1e21_V_per_m2": 1.03, "asymmetry": 0.85}, "Y2": {"Vzz_1e21_V_per_m2": 5.61, "asymmetry": 0.2}, "Y3": {"Vzz_1e21_V_per_m2": -7.19, "asymmetry": 0.3}, "Ru1": {"Vzz_1e21_V_per_m2": -8.54, "asymmetry": 0.34, "isotope": "101Ru", "quadrupole_coupling_size_MHz": 95.0, "highest_NQR_line_MHz": 27.9}, "Ru2": {"Vzz_1e21_V_per_m2": -4.5, "asymmetry": 0.76, "isotope": "101Ru", "quadrupole_coupling_size_MHz": 50.1, "highest_NQR_line_MHz": 13.8}, "Cu1": {"Vzz_1e21_V_per_m2": 1.51, "asymmetry": 0.99, "isotope": "63Cu", "quadrupole_coupling_size_MHz": 8.04, "highest_NQR_line_MHz": 4.63}, "Cu2": {"Vzz_1e21_V_per_m2": 1.36, "asymmetry": 0.64, "Vzz_axis": "along a", "isotope": "63Cu", "quadrupole_coupling_size_MHz": 7.25, "highest_NQR_line_MHz": 3.86}}}, "structure": {"cell": {"a": 9.44, "b": 9.386, "c": 10.16}, "sites": [["Y", "8l", 0, 0.1824, 0.1711], ["Y", "8m", 0.3098, 0, 0.246], ["Y", "8n", 0.3224, 0.2737, 0], ["Ru", "4e", 0.1831, 0, 0], ["Ru", "4i", 0, 0, 0.3772], ["Cu", "2b", 0, 0.5, 0.5], ["Cu", "2d", 0.5, 0, 0.5]], "relaxed_in": "r²SCAN", "starting_structure": "a calculated one from the Alexandria database"}, "ground_state": {"method": "r²SCAN", "program": "dft", "energy_above_hull_meV_per_atom": 72, "magnetic_order": "none"}, "notes_on_the_results": {"notes": ["By Löwdin's projections, Cu1's d orbitals hold 9.69 electrons, and dxy + dx²−y² − (dxz + dyz)/2 − dz² is −0.02, with z along the axis of Vzz; Cu2's d orbitals hold 9.73 electrons, and dxy + dx²−y² − (dxz + dyz)/2 − dz² is −0.01, with z along the axis of Vzz. These counts move charge from anions to cations, so they compare only between sites with like neighbours, and to about 0.03 electron. A positive imbalance makes Vzz more positive, but uneven p orbitals, which aren't counted, often outweigh it.", "At Y1, Y2, Y3, Ru1 and Ru2, a coarser mesh of k-points may change the gradient by up to a quarter, or by 0.04 × 10²¹ V/m² where it is small.", "Where the asymmetry is near 1, Vzz's sign and axis say little."]}, "run_times": {"this_property": ["r²SCAN single point with electric field gradients, 2 runs (18 atoms): 43 s (192 k-points) and 49 s (500 k-points) on 16 vCPUs (Intel Xeon).", "r²SCAN single point (18 atoms, 192 k-points): 62 s on 16 vCPUs (Intel Xeon).", "Together these used 41 vCPU-minutes."]}}